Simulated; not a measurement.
{"formula": "Ba3Sr3As2P4", "space_group": "P-62m", "property": "spin–orbit splittings at the band edges", "method": {"name": "r²SCAN with spin–orbit coupling", "program": "dft", "known_error": "In our tests on 11 semiconductors with no atom heavier than tellurium, r²SCAN's split-off energies were typically 5% under the measured ones (in Carrier and Wei, arXiv:cond-mat/0403409), while its gaps are usually too narrow, and its spin splittings have had only one test against measurement (Sakano et al., arXiv:1205.3005)."}, "notes": ["The bands, and so the gap, were made self-consistent with spin–orbit coupling, with no atom moved."], "caution": "The crystal's structure or ground state is in some doubt; see the notes after the results.", "values": {"r²SCAN_gap_without_the_coupling_eV": 0.77, "r²SCAN_gap_with_the_coupling_eV": 0.73, "valence_top_at": "Γ", "conduction_bottom_at": "A", "valence_spin_splitting_meV": 0, "valence_spin_splitting_coefficient_α_eV_Å": "under 0.05", "conduction_spin_splitting_meV": 0, "conduction_spin_splitting_coefficient_α_eV_Å": "under 0.05"}, "structure": {"cell": {"a": 8.29, "c": 6.335}, "sites": [["Ba", "3f", 0.368, 0, 0], ["Sr", "3g", 0.6878, 0, 0.5], ["As", "2e", 0, 0, 0.1983], ["P", "4h", "1/3", "2/3", 0.3199]], "relaxed_in": "r²SCAN+rVV10", "starting_structure": "a calculated one from the Open Quantum Materials Database"}, "ground_state": {"method": "r²SCAN+rVV10", "program": "dft", "energy_above_hull_meV_per_atom": 11, "magnetic_order": "none"}, "notes_on_the_results": {"notes": ["Without the coupling, neither edge is a threefold level that lies clear of the other bands, so no split-off energy is given.", "Spins at the valence edge: the band's two branches lie within 1 meV of each other. Near Γ they have no splitting that is linear in k, or one with a coefficient under 0.05 eV Å. The fit gives about 0.037, which is too small to be resolved here.", "Spins at the conduction edge: the band's two branches lie within 1 meV of each other. Near A they have no splitting that is linear in k, or one with a coefficient under 0.05 eV Å.", "The remaining notes are on the crystal's structure and ground state.", "At its size, the gap in r²SCAN+rVV10 is typically 20 to 40% too narrow, by our tests, and can be under half the real one."]}, "run_times": {"this_property": ["r²SCAN single point, 2 runs (12 atoms): 10 s (36 k-points) and 16 s (150 k-points) on 4 vCPUs (AMD EPYC).", "r²SCAN single point with band energies (12 atoms, 80 k-points, bands at 64 k-points): 14 s on 16 vCPUs (AMD EPYC).", "r²SCAN single point with band energies, 2 runs (12 atoms, 80 k-points): 19 s (bands at 12 k-points) and 19 s (bands at 6 k-points) on 4 vCPUs (AMD EPYC).", "r²SCAN+SOC single point with band energies (12 atoms, 80 k-points, with a search for the band edges over many further k-points): 39 s on 16 vCPUs (AMD EPYC).", "Together these used 18 vCPU-minutes."]}}